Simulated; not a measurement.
{"material": "Rh(111) on PbF₂(110) (fluorite structure)", "family": "metal films on oxides and halides", "design": {"metal": "Rh(111)", "substrate": "PbF2(110)"}, "interface": "Rh(111) on PbF₂(110) (fluorite structure)", "metal_structure": "fcc", "model": "A clean film on a clean face, at 0 K. It is strained to a common cell with at least six of its atoms to a layer, and never to a smaller one or a multiple of that, even where the two lattices match, so it usually meets the face at many different sites. The work of adhesion is the work to part them, or twice the metal's surface energy if that is less. The contact angle follows from it by the Young–Dupré equation.", "method": "r²SCAN+rVV10 with PAW at 450 eV, in the DFT code. The learned potential PET-MAD searched for the face's reconstruction and the film's placing, and DFT relaxed the lowest that it found, with the ceramic's lower half held and the film's outer layers rigid. There is no dipole correction. Each material's crystal and surface energy, and an insulator's band edges, were calculated once beforehand, and aren't among this design's timed runs.", "check_against_measurements": {"summary": "The work of adhesion was compared with published wetting, mostly read at second hand (Harding 1970, Ogino 1973, Li 1992, Gladkikh 2015, and others). Nearly all is of liquid drops, whose works were divided by 0.78, the median ratio of the liquids' measured tensions to the calculated surface energies. On 46 pairs, changes were 0.73 J/m² off, against 0.84 for predicting none, but changes of substrate alone were no better than predicting none, and Fe, Co and Ni on silica came out about 1 J/m² too low. So the least change is supported only for a change of metal. A single contact angle, fitted to all pairs, does better, at 0.60. Pairs that reacted in the laboratory were left out, though some are allowed here, such as Ti on MgO. The angle was not scored, and the height and the barrier are unchecked. Three pairs that were found later, on Y₂O₃ and BaTiO₃, were missed by 0.4 to 0.6 J/m², and leave those figures nearly as they are. Only 16 of the listed crystals were compared, so the rest are unchecked, as are films of Sb, Bi and compounds.", "properties": {"work of adhesion": {"bar": "missed, with an error in a change of 0.73 J/m² where at most 0.45 was allowed, and 73% of signs right where 80% were needed", "least_change_taken_as_resolved": "0.8 J/m²"}}, "failed": {"a work of adhesion's change between two substrates": "an error in a change of 0.68 J/m², against a bar of 0.45 and 0.60 for predicting no change"}}, "warnings": ["There is no spin–orbit coupling, which weakens the bonds of metallic bismuth, and lowers the conduction edge of a compound of lead or bismuth."], "work_of_adhesion_J_per_m2": 0.73, "work_to_part_J_per_m2": 0.73, "work_to_part_before_sides_relax_J_per_m2": 1.01, "work_to_part_by_PET_MAD_J_per_m2": 0.33, "given_back_as_sides_relax_J_per_m2": {"film": 0.03, "ceramic": 0.25}, "contact_angle_degrees": 137, "metal_surface_energy_J_per_m2": 2.67, "ceramic_surface_energy_mean_of_both_faces_J_per_m2": 0.43, "first_layer_above_highest_ceramic_atom_angstrom": 2.26, "first_layer_to_nearest_ceramic_atom": {"Rh–F": {"least_angstrom": 2.18, "mean_angstrom": 3.0, "film_atoms": 16, "film_atoms_near_the_least": 4, "near_means_within_angstrom": 0.35}, "Rh–Pb": {"least_angstrom": 2.79, "mean_angstrom": 3.34, "film_atoms": 16, "film_atoms_near_the_least": 6, "near_means_within_angstrom": 0.35}}, "in_the_top_angstrom_of_a_cell_of_the_bare_face": "1 Pb and 2 F", "area_angstrom2": 98.1, "film_principal_strains": [0.021, -0.0331], "angle_as_laid_between_film_shortest_in_plane_bond_and_face_shortest_repeat_degrees": 15.8, "k_mesh": [4, 2, 1], "electron_barrier_with_HSE06_edges_eV": 2.75, "ceramic_HSE06_gap_on_its_mesh_eV": 5.75, "barrier_range_over_the_middle_atoms_eV": 0.54, "barrier_definition": "The bulk's HSE06 conduction edge, lined up on the electrostatic potential at the slab's middle atoms, less the slab's r²SCAN+rVV10 Fermi level. The range is the span of those atoms' line-ups. That span is between single sites of a thin, relaxed slab, and isn't the mean's error. In 173 test designs the innermost atoms alone moved the mean by at most about 0.25 eV.", "bulk_HSE06_and_r2SCAN_edges_seconds_on_16_CPUs": 18, "crystals": ["PbF₂ is indexed in Fm-3m, with a = 5.891 Å, as DFT relaxed it. It started from the Crystallography Open Database's entry 9014557, which PET-MAD relaxed first."], "structure_relaxed_by_PET_MAD": {"cell_angstrom": [[4.165, 5.891, 0.0], [-12.496, 5.891, 0.0], [0.0, 0.0, 26.292]], "elements": ["F", "F", "F", "F", "Pb", "Pb", "Pb", "Pb", "F", "F", "F", "F", "F", "F", "F", "F", "Pb", "Pb", "Pb", "Pb", "F", "F", "F", "F", "F", "F", "F", "F", "Pb", "Pb", "Pb", "Pb", "F", "F", "F", "F", "F", "F", "F", "F", "Pb", "Pb", "Pb", "Pb", "F", "F", "F", "F", "Rh", "Rh", "Rh", "Rh", "Rh", "Rh", "Rh", "Rh", "Rh", "Rh", "Rh", "Rh", "Rh", "Rh", "Rh", "Rh", "Rh", "Rh", "Rh", "Rh", "Rh", "Rh", "Rh", "Rh", "Rh", "Rh", "Rh", "Rh", "Rh", "Rh", "Rh", "Rh", "Rh", "Rh", "Rh", "Rh", "Rh", "Rh", "Rh", "Rh", "Rh", "Rh", "Rh", "Rh", "Rh", "Rh", "Rh", "Rh", "Rh", "Rh", "Rh", "Rh", "Rh", "Rh", "Rh", "Rh", "Rh", "Rh", "Rh", "Rh", "Rh", "Rh", "Rh", "Rh"], "positions_angstrom": [[-6.249, 7.258, 5.55], [-2.083, 7.258, 5.55], [-10.414, 7.258, 5.55], [-2.083, 1.367, 5.55], [-8.324, 5.89, 5.5], [-4.159, 5.89, 5.5], [-12.49, 5.89, 5.5], [0.007, 5.89, 5.5], [-6.249, 10.412, 5.549], [-6.249, 4.522, 5.549], [2.082, 4.522, 5.549], [-2.083, 4.522, 5.549], [-8.331, 10.309, 7.384], [-8.331, 4.418, 7.384], [-0.0, 4.418, 7.384], [-4.165, 4.418, 7.384], [-6.248, 8.836, 7.384], [-6.248, 2.945, 7.384], [2.083, 2.945, 7.384], [-2.083, 2.945, 7.384], [-8.331, 7.363, 7.384], [-4.165, 7.363, 7.384], [0.0, 1.473, 7.384], [0.0, 7.363, 7.384], [-6.266, 7.301, 9.64], [-2.126, 7.356, 9.668], [-10.492, 7.319, 9.611], [-1.96, 1.444, 9.631], [-8.361, 5.876, 9.657], [-4.13, 5.876, 9.698], [-0.015, -0.046, 9.729], [0.011, 6.023, 9.704], [-6.324, 10.269, 9.677], [-6.165, 4.397, 9.783], [2.024, 4.44, 9.708], [-2.02, 4.413, 9.612], [-8.477, 10.213, 11.848], [-8.41, 4.328, 11.521], [-0.372, 5.094, 11.965], [-3.54, 4.722, 11.962], [-6.243, 8.79, 11.579], [-6.348, 2.929, 11.656], [-10.418, 8.783, 11.598], [-1.96, 3.037, 11.568], [-8.531, 7.398, 11.513], [-4.21, 7.466, 11.496], [0.272, 1.161, 11.939], [0.102, 7.922, 11.269], [-3.428, 11.679, 14.275], [-0.042, 14.999, 14.306], [-0.832, 12.429, 14.28], [-5.24, 13.507, 14.28], [-6.012, 10.962, 14.297], [-2.641, 14.262, 14.319], [-7.878, 12.771, 14.158], [-4.462, 16.107, 14.175], [-9.678, 14.626, 14.325], [-6.298, 17.942, 14.284], [-7.073, 15.368, 14.301], [-11.529, 16.474, 14.184], [-12.292, 13.874, 14.261], [-8.891, 17.203, 14.139], [-14.107, 15.741, 14.297], [-10.718, 19.05, 14.294], [-2.333, 12.751, 16.44], [-3.109, 10.183, 16.454], [0.274, 13.491, 16.446], [-4.158, 14.608, 16.439], [-4.93, 12.02, 16.461], [-1.554, 15.341, 16.465], [-6.76, 13.847, 16.413], [-7.545, 11.294, 16.397], [-8.573, 15.702, 16.452], [-9.361, 13.123, 16.444], [-5.964, 16.44, 16.435], [-10.398, 17.518, 16.386], [-11.194, 14.969, 16.427], [-7.814, 18.262, 16.414], [-12.998, 16.813, 16.442], [-13.784, 14.222, 16.453], [-1.224, 13.836, 18.605], [-2.005, 11.258, 18.605], [-2.786, 8.681, 18.605], [-3.046, 15.676, 18.605], [-3.827, 13.099, 18.605], [-4.608, 10.522, 18.605], [-5.649, 14.94, 18.605], [-6.43, 12.363, 18.605], [-7.472, 16.781, 18.605], [-8.252, 14.204, 18.605], [-9.034, 11.626, 18.605], [-9.294, 18.622, 18.605], [-10.075, 16.044, 18.605], [-10.856, 13.467, 18.605], [-11.897, 17.885, 18.605], [-12.678, 15.308, 18.605], [-3.48, 11.626, 20.792], [-0.095, 14.94, 20.792], [-0.876, 12.363, 20.792], [-5.302, 13.467, 20.792], [-6.083, 10.89, 20.792], [-2.699, 14.204, 20.792], [-7.906, 12.731, 20.792], [-4.521, 16.045, 20.792], [-9.728, 14.572, 20.792], [-6.344, 17.885, 20.792], [-7.124, 15.308, 20.792], [-11.55, 16.413, 20.792], [-12.331, 13.836, 20.792], [-8.947, 17.149, 20.792], [-14.154, 15.676, 20.792], [-10.769, 18.99, 20.792]]}, "structure_relaxed_by_DFT": {"cell_angstrom": [[4.165, 5.891, 0.0], [-12.496, 5.891, 0.0], [0.0, 0.0, 26.292]], "elements": ["F", "F", "F", "F", "Pb", "Pb", "Pb", "Pb", "F", "F", "F", "F", "F", "F", "F", "F", "Pb", "Pb", "Pb", "Pb", "F", "F", "F", "F", "F", "F", "F", "F", "Pb", "Pb", "Pb", "Pb", "F", "F", "F", "F", "F", "F", "F", "F", "Pb", "Pb", "Pb", "Pb", "F", "F", "F", "F", "Rh", "Rh", "Rh", "Rh", "Rh", "Rh", "Rh", "Rh", "Rh", "Rh", "Rh", "Rh", "Rh", "Rh", "Rh", "Rh", "Rh", "Rh", "Rh", "Rh", "Rh", "Rh", "Rh", "Rh", "Rh", "Rh", "Rh", "Rh", "Rh", "Rh", "Rh", "Rh", "Rh", "Rh", "Rh", "Rh", "Rh", "Rh", "Rh", "Rh", "Rh", "Rh", "Rh", "Rh", "Rh", "Rh", "Rh", "Rh", "Rh", "Rh", "Rh", "Rh", "Rh", "Rh", "Rh", "Rh", "Rh", "Rh", "Rh", "Rh", "Rh", "Rh", "Rh", "Rh"], "positions_angstrom": [[-6.249, 7.258, 5.55], [-2.083, 7.258, 5.55], [-10.414, 7.258, 5.55], [-2.083, 1.367, 5.55], [-8.324, 5.89, 5.5], [-4.159, 5.89, 5.5], [-12.49, 5.89, 5.5], [0.007, 5.89, 5.5], [-6.249, 10.412, 5.549], [-6.249, 4.522, 5.549], [2.082, 4.522, 5.549], [-2.083, 4.522, 5.549], [-8.331, 10.309, 7.384], [-8.331, 4.418, 7.384], [0.0, 4.418, 7.384], [-4.165, 4.418, 7.384], [-6.248, 8.836, 7.384], [-6.248, 2.945, 7.384], [2.083, 2.945, 7.384], [-2.083, 2.945, 7.384], [-8.331, 7.363, 7.384], [-4.165, 7.363, 7.384], [0.0, 1.473, 7.384], [0.0, 7.363, 7.384], [-6.258, 7.266, 9.603], [-2.143, 7.3, 9.631], [-10.525, 7.298, 9.58], [-1.9, 1.44, 9.625], [-8.346, 5.849, 9.611], [-4.128, 5.848, 9.678], [-0.008, -0.064, 9.715], [0.018, 6.052, 9.675], [-6.314, 10.238, 9.65], [-6.213, 4.375, 9.749], [2.021, 4.423, 9.694], [-1.988, 4.416, 9.578], [-8.498, 10.212, 11.862], [-8.398, 4.307, 11.472], [-0.45, 5.227, 11.923], [-3.452, 4.776, 11.932], [-6.263, 8.768, 11.538], [-6.37, 2.899, 11.628], [-10.426, 8.756, 11.564], [-1.927, 3.06, 11.516], [-8.494, 7.479, 11.35], [-4.244, 7.46, 11.416], [0.288, 1.125, 11.894], [0.12, 8.096, 11.026], [-3.44, 11.692, 14.217], [-0.049, 15.017, 14.237], [-0.838, 12.441, 14.215], [-5.245, 13.516, 14.221], [-6.019, 10.969, 14.226], [-2.65, 14.264, 14.241], [-7.885, 12.785, 14.102], [-4.463, 16.11, 14.116], [-9.69, 14.638, 14.239], [-6.31, 17.951, 14.226], [-7.08, 15.375, 14.228], [-11.543, 16.491, 14.127], [-12.299, 13.892, 14.21], [-8.891, 17.215, 14.087], [-14.114, 15.755, 14.218], [-10.731, 19.061, 14.216], [-2.329, 12.766, 16.384], [-3.109, 10.191, 16.396], [0.276, 13.506, 16.387], [-4.158, 14.617, 16.381], [-4.934, 12.03, 16.398], [-1.552, 15.351, 16.4], [-6.76, 13.864, 16.36], [-7.544, 11.301, 16.334], [-8.573, 15.714, 16.381], [-9.359, 13.136, 16.377], [-5.963, 16.453, 16.367], [-10.396, 17.542, 16.328], [-11.186, 14.982, 16.364], [-7.809, 18.276, 16.356], [-12.996, 16.82, 16.375], [-13.784, 14.236, 16.387], [-1.222, 13.846, 18.531], [-2.003, 11.269, 18.531], [-2.784, 8.692, 18.531], [-3.044, 15.687, 18.531], [-3.825, 13.11, 18.531], [-4.606, 10.532, 18.531], [-5.648, 14.95, 18.531], [-6.429, 12.373, 18.531], [-7.47, 16.791, 18.531], [-8.251, 14.214, 18.531], [-9.032, 11.637, 18.531], [-9.292, 18.632, 18.531], [-10.074, 16.055, 18.531], [-10.854, 13.478, 18.531], [-11.896, 17.896, 18.531], [-12.677, 15.318, 18.531], [-3.478, 11.637, 20.718], [-0.094, 14.95, 20.718], [-0.875, 12.373, 20.718], [-5.301, 13.478, 20.718], [-6.082, 10.9, 20.718], [-2.697, 14.214, 20.718], [-7.904, 12.741, 20.718], [-4.52, 16.055, 20.718], [-9.726, 14.582, 20.718], [-6.342, 17.896, 20.718], [-7.123, 15.318, 20.718], [-11.549, 16.423, 20.718], [-12.33, 13.846, 20.718], [-8.945, 17.159, 20.718], [-14.152, 15.687, 20.718], [-10.768, 19.0, 20.718]]}, "notes_on_the_results": {"warnings": ["The ceramic's top, from which the height is taken, is at its highest F, and 0.37 Å above the bare face's. Of the atoms in its outer 1 Å, 4 of 8 F have risen by 0.37 to 0.42 Å and 3 of 8 F have sunk by 0.10 to 0.49 Å. The rest have kept their heights within 0.1 Å."]}, "run_times": ["search of a film's placings with PET-MAD (112 atoms): 104 s on 16 vCPUs (AMD EPYC).", "r²SCAN+rVV10 relaxation of a slab, 5 runs (48 to 112 atoms): 43 to 342 s each on 16 vCPUs (AMD EPYC).", "r²SCAN+rVV10 levels of a slab (112 atoms): 112 s on 16 vCPUs (Intel Xeon)."]}